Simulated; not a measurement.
{"material": "I4/mmm Hf₃Te₂(001) on Fm-3m Co(100)", "family": "joints between two conductors", "design": {"substrate": "Co Fm-3m", "film": "Hf3Te2", "fit": 1}, "method": "One abrupt interface between two stoichiometric slabs in vacuum, at 0 K, with the film strained to the substrate. Indices are on the axes of each space group's standard setting. Each crystal was relaxed beforehand in r²SCAN+rVV10 in VASP. The learned potential PET-MAD ranked its faces and endings, and with D3 chose the arrangement, and but for magnetic metals and some other magnets set the film's thinning and inner displacements and each slab's far face, which DFT holds as they are. r²SCAN+rVV10 in our DFT code (PAW, 480 eV, dipole correction) relaxed up to 6 Å on each side of the interface, and the same atoms of each slab alone, for up to three pairs of endings. The values are those of the pair with the highest work of separation less the cost of its two cuts, which is the potential's less what the bare slabs gain in DFT.", "check_against_measurements": {"summary": "The works were compared with published values for 30 pairs. The 6 pairs of solid elements, whose values rest on estimated surface energies, were 0.27 J/m² off (root mean square), but the 24 of a metal on a carbide, nitride or boride, mostly measured as liquid drops and then raised by 28% (the median by which the solid metals' calculated surface energies exceed their liquids' measured surface tensions), were 1.3 J/m² too high on average, and their differences hardly beat predicting none (1.15 against 1.26 J/m²). The work functions of 41 faces, nearly all of elements, were 0.31 eV off, and 0.11 eV too low on average. Works between other compounds, and the distance, are unchecked. About a fifth of the library was added after this comparison: most of its magnets, ordered alloys and semimetals, every crystal of over 24 atoms, and those with Pr, Nd or a noble gas.", "properties": {"work of separation": {"bar": "missed, with an error in a change of 1.18 J/m², against a bar of 0.45 and 1.44 for predicting no change", "least_change_taken_as_resolved": "1.45 J/m²"}, "contact potential": {"bar": "missed, with an error in a change of 0.41 eV, against a bar of 0.30 and 0.82 for predicting no change", "least_change_taken_as_resolved": "0.45 eV"}}}, "warnings": ["Nothing tests how far the two crystals would react in time, or whether this interface could be grown. Other faces, endings or oxygen contents can give very different values."], "substrate": {"formula": "Co", "space_group": "Fm-3m", "lattice_lengths_A": [3.502, 3.502, 3.502], "face": "(100)", "cells_in_the_ending": 1, "outer_planes_before_relaxing": "Co, Co at 1.8 Å", "bare_work_function_eV": 4.47}, "film": {"formula": "Hf3Te2", "space_group": "I4/mmm", "lattice_lengths_A": [3.68, 3.68, 18.276], "face": "(001)", "cells_in_the_ending": 1, "outer_planes_before_relaxing": "Te, Hf at 1.3 Å", "on_the_relaxed_bare_face": "each element's outermost atom lies at a depth of 0.0 Å for Te and 1.4 Å for Hf", "note": "The lattice lengths are the unstrained crystal's, and the bare levels the strained film's.", "bare_work_function_eV": 4.0}, "fit": "1 cell of Hf₃Te₂(001) on 2 of Co(100), with [100] along [001], in 12.3 Å² and 24 atoms; the film is strained by −4.8% and −4.8% in the plane and +3.2% along its normal", "values": {"work_of_separation_J_per_m2": 1.1, "shortest_distance_across_A": 2.67, "contact_potential_eV": -0.47}, "standard_errors": {}, "definitions": {"work_of_separation_J_per_m2": "The energy to part the interface into two relaxed slabs, with the film still strained.", "shortest_distance_across_A": "The shortest distance between an atom of the substrate and one of the film.", "contact_potential_eV": "The film's work function less the substrate's, on the bare faces that join."}, "search": ["the learned potential PET-MAD, with D3's dispersion, relaxed 32 placings, and has a work of separation of 2.25 J/m² for this one", "Hf₃Te₂ ends, before relaxing and in one cell of its face, in Te, Hf at 1.3 Å", "the potential has no spin, and was given Ni in place of Co", "in the search, ferromagnetic Co kept its bulk's structure throughout"], "other_endings": [], "bonding": "shortest distance across 2.67 Å (Te–Co, the film's atom first); contacts within 1.17 times their covalent radii and 0.7 Å of both atoms' shortest: Te–Co 32.6 per nm² at 2.67 Å", "structure": {"cell_A": [[2.476, 2.476, 0.0], [-2.476, 2.476, 0.0], [0.0, 0.0, 43.2]], "symbols": "Co Co Co Co Co Co Co Co Co Co Co Co Co Co Te Hf Hf Hf Te Te Hf Hf Hf Te", "substrate_atoms": 14, "positions_from_the_learned_potential_A": [[0.0, 0.0, 7.61], [1.24, 1.24, 9.36], [0.0, 0.0, 11.11], [1.24, 1.24, 12.87], [0.0, 0.0, 14.62], [1.24, 1.24, 16.37], [0.0, 0.0, 18.12], [0.0, 2.48, 7.61], [1.24, 3.71, 9.36], [0.0, 2.48, 11.11], [1.24, 3.71, 12.87], [0.0, 2.48, 14.62], [1.24, 3.71, 16.37], [0.0, 2.48, 18.12], [-1.24, 3.71, 35.59], [-1.24, 1.24, 34.2], [-1.24, 3.71, 32.47], [-1.24, 1.24, 30.71], [1.24, 1.24, 29.32], [1.24, 3.72, 26.21], [1.24, 1.24, 24.82], [1.24, 3.71, 23.08], [1.23, 1.24, 21.32], [1.24, 3.71, 19.97]], "relaxed_positions_A": [[0.0, 0.0, 7.61], [1.24, 1.24, 9.36], [0.0, 0.0, 11.11], [1.24, 1.24, 12.87], [-0.0, -0.0, 14.6], [1.24, 1.24, 16.36], [-0.0, 0.0, 18.04], [0.0, 2.48, 7.61], [1.24, 3.71, 9.36], [0.0, 2.48, 11.11], [1.24, 3.71, 12.87], [-0.0, 2.48, 14.6], [1.24, 3.71, 16.35], [-0.0, 2.48, 18.04], [-1.24, 3.71, 35.7], [-1.24, 1.24, 34.32], [-1.24, 3.71, 32.58], [-1.24, 1.24, 30.82], [1.24, 1.24, 29.43], [1.24, 3.71, 26.32], [1.24, 1.24, 24.93], [1.24, 3.71, 23.18], [1.24, 1.24, 21.38], [1.24, 3.71, 20.06]], "largest_force_eV_per_A": 0.075}, "run_times": ["structure search with the learned potential PET-MAD and D3 (24 atoms): 45 s on 16 vCPUs (AMD EPYC).", "r²SCAN+rVV10 relaxation of a slab in our DFT code, 3 runs (10 to 24 atoms): 64 to 187 s each on 16 vCPUs (AMD EPYC, Intel Xeon).", "r²SCAN+rVV10 single point of a slab in our DFT code, 3 runs (10 to 24 atoms): 24 to 207 s each on 16 vCPUs (AMD EPYC, Intel Xeon)."]}